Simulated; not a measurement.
{"formula": "CrV3Se6", "space_group": "P-1", "property": "surface energy and work function", "of": {"face": "(2 -1 1)", "termination": "3 Se, with CrV3 at 0.33 Å beneath it as cut"}, "method": {"name": "r²SCAN on a slab", "program": "dft", "known_error": "In our r²SCAN tests on four faces of Fe and Ni, work functions were 0.25 to 1.0 eV too low, and Fe's mean surface energy matched measurement; other magnets' are untested."}, "notes": ["The slab was started in the crystal's magnetic order, and no other was tried at the face.", "The surface stress is rough: in our test on one face of a metal, it went from 0.8 to 1.9 N/m with the mesh and the thickness.", "The moments are sizes, for each element's outermost atoms, however deep those lie. Each is within a sphere whose radius is about 0.4 of its atom's shortest bond, so a change in that bond at the face changes the value by that alone.", "The cut breaks 6.3 V–Se (2.52 to 2.58 Å), 4.2 Cr–Se (2.52 to 2.57 Å) and 2.1 Cr–V (3.15 Å) bonds per nm², for the two new faces together.", "The slab is bare and stoichiometric. A learned potential (PET-OMat) chose its cut and starting positions, from which r²SCAN relaxed it, with its middle held. A reconstruction may have been missed, and no other thickness was tried.", "The remaining notes are on the crystal's structure and ground state.", "Without a U, r²SCAN can turn an insulating sulfide or selenide with moments into a metal, as r²SCAN did GaV₄S₈ in our tests, though most such metals had no gap in HSE06 either.", "r²SCAN can give a metal moments that are too large, or that the real one lacks, and can choose the wrong order."], "caution": "Some of these results are doubtful; see the notes after them.", "structure": {"cell": {"a": 6.299, "b": 6.202, "c": 6.96, "alpha": 89.56, "beta": 117.48, "gamma": 118.35}, "sites": [["Cr", "1a", 0, 0, 0], ["V", "1g", 0, 0.5, 0.5], ["V", "2i", 0.3534, 0.1993, 0.5287], ["Se", "2i", 0.1517, 0.9082, 0.7419], ["Se", "2i", 0.1756, 0.7656, 0.2663], ["Se", "2i", 0.5056, 0.5973, 0.7576]], "relaxed_in": "r²SCAN", "starting_structure": "a calculated one from the Alexandria database", "slab": {"atoms": 50, "thickness_A": 10.8, "surface_cell": {"a": 9.36, "b": 10.92, "gamma": 112.3}}}, "values": {"surface_energy_J_per_m2": 0.48, "work_function_eV": 5.21, "tensile_surface_stress_averaged_over_directions_N_per_m": 1.2, "outer_atoms_move_out_from_slab_middle_A": {"Se": {"least": 0.08, "greatest": 0.2}}, "moment_within_spheres_of_topmost_atoms_μB": {"V": {"least": 1.45, "greatest": 1.76}, "Cr": 3.4}, "their_moment_within_spheres_in_the_crystal_μB": {"V": 1.84, "Cr": 3.09}}, "ground_state": {"method": "r²SCAN", "program": "dft", "energy_above_hull_meV_per_atom": 53, "magnetic_order": "ferromagnetic"}, "notes_on_the_results": {"notes": ["Relaxed in a learned potential, the crystal itself gains a little by distorting, which may have lowered this surface energy by up to 0.03 J/m²."]}, "run_times": {"this_property": ["The learned potential PET-OMat, first guess at the structure, which DFT may not use (10 atoms): 15 s on 4 vCPUs (Intel Xeon).", "The learned potential PET-OMat, screening and relaxations of candidate slabs, 3 runs (at most 96 atoms): from 56 s (1 face) to 7.5 min (19 faces) on 16 vCPUs (AMD EPYC), summing to 9.5 min.", "r²SCAN relaxation in a fixed cell, 3 runs (spin-polarised, cell with vacuum): from 7.7 min to 11 min (both of those: 60 atoms, 18 k-points, 6 steps) on 16 vCPUs, summing to 27 min.", "r²SCAN single point, 6 runs (spin-polarised): from 2.0 min (10 atoms, 900 k-points) to 14 min (60 atoms, 36 k-points, cell with vacuum) on 16 vCPUs (Intel Xeon), summing to 41 min.", "Together these used 21 vCPU-hours.", "These runs were for 3 cuts of its faces together."]}}